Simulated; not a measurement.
{"subject": "Diffusion of one Ta adatom on Ti(0001) under 1.5% of biaxial tension", "series": ["Adatoms on Ti(0001) under 1.5% of biaxial tension, in which the adatom changes", "Ta adatoms on Ti(0001), under strain, in which the biaxial strain changes"], "substrate": "The cell has Ti₆₄ and one adatom, in 11.78 × 11.78 Å at 60°, and is 22.2 Å high. It was cut from the hcp crystal (a = 2.901 Å in PBEsol, and r²SCAN+rVV10's c/a of 1.580), with close-packed rows along x, and its lowest 32 atoms are held. In PBEsol the slab's moments of over 0.3 μB are all parallel. The clean slab was relaxed in each semilocal method, also from one random shake, which found nothing lower by over 0.02 eV. No other reconstruction was tried, whatever the real face does.", "method": {"PBEsol": "Plane-wave PAW in the DFT code, with a cutoff of 420 eV (the middle of a smooth one), 3 × 3 k-points centred on Γ, Gaussian smearing of 0.15 eV extrapolated to zero, and a dipole correction. Spin is collinear, with a free moment. Each site and saddle is converged to 0.03 eV/Å on DFT's own forces, and each saddle's DFT curvature along its path is negative or nearly zero, unless a doubt says otherwise. Forces had an SCF tolerance of 1e-6 eV an atom, which is looser than the default. Each energy had the default, and the program's search for lower electronic states. In a magnetic slab that search keeps the order of the slab's moments.", "r²SCAN+rVV10": "Converged in the same way at its own lattice constant (+0.9%), with a cutoff of 450 eV. PBEsol's points didn't give its barriers, so it had a search of its own, from those paths.", "RPBE": "Converged in the same way at its own lattice constant (+2.3%), with a cutoff of 420 eV. PBEsol's points didn't give its barriers, so it had a search of its own, from those paths.", "search": "The learned potential PET-MAD-S v1.6.0, corrected to this case's 59 PBEsol points, proposed the structures. From 6 unlike places it found 1 site and traced 2 paths between sites, and 1 exchange with one surface atom, of which DFT followed the lowest if it came within about 0.6 eV of the hops. Every energy here is DFT's, but which sites a saddle joins, and the stability of each point in other directions, rest on that corrected potential.", "left_out": "The energies have no zero-point or thermal part, and no spin–orbit coupling. The cell is neutral, and the surface has no defects but those named."}, "known_errors": ["No measurement on a strained, capped, alloyed or partly covered metal was compared. Against 87 measured barriers on flat faces, mostly of metals, r²SCAN+rVV10's median error is 26% (0.08 eV), more often too high than too low, which misses our mark of 20%. Between cases that share an adatom or a substrate and differ by over 0.1 eV, it has the right order in 169 of 186 pairs, with a mean error of 47% of the mean difference. The measurements have errors too, and those of different laboratories sometimes differ severalfold. On the 67 that all three have, the median errors are 25% in r²SCAN+rVV10, 26% in PBEsol and 19% in RPBE.", "Against 26 measured adsorption energies of metal atoms, nearly all on metals, r²SCAN+rVV10's median error is 26% (0.53 eV; always guessing the measured median gives 15%), and it binds too strongly in 21. That misses our mark of 10%.", "A harder search from other starts, begun on another potential, was made for 24 random cases of this sort. It changed none of 31 barriers by over 0.03 eV, and 2 more had a value in only one of the searches. Rearranged structures are only met by chance, and it met one over 0.1 eV below the usual search's lowest in 1 of those cases. In one its lowest site was 1.6 eV (20%) higher.", "In 15 random cases on flat metals, two more layers with a finer k-mesh and more vacuum changed barriers by a mean of 0.01 eV (2% of their mean size) and at most 0.03 eV, and adsorption energies by a mean of 0.04 eV (1% or less of their mean size) and at most 0.14 eV. In 1 case the larger cell gave no barrier. In one more the two cells' lowest sites were unlike structures, 2.8 eV apart.", "In 11 random cases on flat metals, a wider cell changed barriers by a mean of 0.01 eV (3% of their mean size) and at most 0.07 eV, and adsorption energies by a mean of 0.04 eV (1% of their mean size) and at most 0.11 eV. In one more the two cells' lowest sites were unlike structures, 1.1 eV apart."], "meanings": "An adsorption energy is from the clean slab and the free atom, and is negative where the atom binds. A barrier for hopping is the highest saddle on the lowest route that was found from the adatom's lowest site to a copy of it, less that site's energy. A structure counts as rearranged, and not as a site, if an atom of the slab has left its place, or if the adatom lies over 2 Å below where it would touch the slab from above (by covalent radii). In an exchange the adatom takes a surface atom's place, and that atom becomes the adatom. Its barrier also counts from the lowest site.", "energies_eV": {"barrier for hopping, in the easiest direction": {"PBEsol": 0.068, "r²SCAN+rVV10": 0.036, "RPBE": 0.067}, "barrier for exchange with a surface atom": {"PBEsol": 0.541}, "adsorption energy": {"PBEsol": -6.798, "r²SCAN+rVV10": -5.912, "RPBE": -5.471}, "energy after an exchange, from the adatom's lowest site": {"PBEsol": -1.063}}, "agreement_between_methods": ["The barrier for hopping spans 0.032 eV among these 3 methods, or 56% of their mean size.", "The adsorption energy spans 1.327 eV among these 3 methods, or 22% of their mean size.", "They agree on the sign of each energy that more than one of them gives."], "rates_per_second": {"about": "At 25, 100, 250 and 400 °C, for crossing one copy of that saddle from the site that its barrier counts from, by transition-state theory with no tunnelling or recrossing. Every method takes PBEsol's prefactors, which treat the adatom alone, on a held slab, as a quantum harmonic oscillator. The prefactors haven't been checked against measurements, and an error of 0.1 eV in a barrier changes a rate 49-fold at 25 °C and 5.6-fold at 400 °C.", "hopping, in the easiest direction": {"prefactor": "1.3e12, 1.3e12, 1.3e12, 1.3e12 (from vibrations of 1.3, 1.9 and 4.1 THz at the site, and 1.9 and 4.1 THz across the saddle)", "note": "The barrier is under 3 kT from 25 °C in PBEsol, r²SCAN+rVV10 and RPBE. The motion is then no longer by separate hops, and the rate is only a scale.", "PBEsol": "9.2e10, 1.6e11, 2.9e11, 4.0e11", "r²SCAN+rVV10": "3.2e11, 4.2e11, 5.8e11, 7.0e11", "RPBE": "9.5e10, 1.6e11, 2.9e11, 4.1e11", "fastest_over_slowest": "3.5, 2.7, 2, 1.7"}, "exchange with a surface atom": {"prefactor": "1.3e12, 1.3e12, 1.3e12, 1.3e12 (assumed to be that for hopping in the easiest direction, so these rates may be tenfold off or more)", "PBEsol": "9.3e2, 6.4e4, 7.9e6, 1.2e8"}}, "routes_in_PBEsol": {"barrier for hopping, in the easiest direction": "Routes of this height span the whole plane. On the corrected potential one of them has 2 moves, of 1.6 and 1.3 Å, and advances by (1.5, -2.5) Å.", "barrier for exchange with a surface atom": "On the corrected potential the Ti atom that is pushed out ends 1.8 Å from where the adatom was."}, "sites_and_saddles_in_PBEsol": {"lowest site": {"place": "0.7 Å from an fcc hollow (above no atom of the second layer)", "nearest_neighbours_A": "1 Ti at 2.36, 2 Ti at 2.68", "height_over_the_clean_slab's_outermost_atom_A": 1.71, "most_displaced_atom_of_the_slab": "Ti, by 0.41 Å", "adatom's_Hirshfeld_moment_muB_along_the_top_layer's": 0.57, "change_in_the_work_function_eV": -0.27, "atoms_around_the_adatom_A": "Ta 0.00 0.00 0.00; Ti -0.96 0.54 -2.09; Ti 2.00 0.42 -1.73; Ti 0.63 -1.96 -1.73; Ti 0.60 2.75 -1.55; Ti -2.10 -1.92 -1.55; Ti -2.36 3.03 -1.61; Ti -3.83 0.50 -1.61"}, "saddle of the hop": {"energy_over_the_lowest_site_eV": 0.068, "place": "0.8 Å from the site atop an atom", "nearest_neighbours_A": "1 Ti at 2.34, 2 Ti at 2.74", "height_over_the_clean_slab's_outermost_atom_A": 1.68, "most_displaced_atom_of_the_slab": "Ti, by 0.50 Å", "adatom's_Hirshfeld_moment_muB_along_the_top_layer's": 0.66, "change_in_the_work_function_eV": -0.27, "adatom's_rough_share_of_the_motion_along_the_path": 0.59, "atoms_around_the_adatom_A": "Ta 0.00 0.00 0.00; Ti -0.76 -0.44 -2.17; Ti 0.83 2.04 -1.63; Ti 2.18 -0.30 -1.63; Ti -1.97 1.99 -1.51; Ti 0.73 -2.70 -1.51; Ti -3.58 -0.33 -1.61; Ti -2.07 -2.94 -1.61; Ti 0.93 0.54 -3.97"}, "saddle of the exchange": {"energy_over_the_lowest_site_eV": 0.541, "nearest_neighbours_A": "1 Ti at 2.34, 1 Ti at 2.40, 1 Ti at 2.41", "height_over_the_clean_slab's_outermost_atom_A": 0.35, "most_displaced_atom_of_the_slab": "Ti, by 0.92 Å, with its neighbours 1 Ti at 2.26, 1 Ta at 2.34, 1 Ti at 2.49, 1 Ti at 2.69, 1 Ti at 2.71 Å", "adatom's_Hirshfeld_moment_muB_along_the_top_layer's": 0.0, "change_in_the_work_function_eV": -0.05, "adatom's_rough_share_of_the_motion_along_the_path": 0.33, "atoms_around_the_adatom_A": "Ta 0.00 0.00 0.00; Ti -1.74 1.32 -0.85; Ti 0.57 -2.32 0.19; Ti 2.33 0.62 0.03; Ti -1.13 -1.01 -2.43; Ti 0.43 1.55 -2.47; Ti -2.39 -1.79 -0.25; Ti 0.42 3.01 -0.26; Ti 1.72 -0.98 -2.35; Ti 3.44 -2.01 -0.37"}, "end of the exchange": {"energy_over_the_lowest_site_eV": -1.063, "nearest_neighbours_A": "1 Ti at 2.45, 1 Ti at 2.63, 2 Ti at 2.69, 2 Ti at 2.81", "height_over_the_clean_slab's_outermost_atom_A": -0.29, "most_displaced_atom_of_the_slab": "Ti, by 2.15 Å, with its neighbours 1 Ta at 2.45, 1 Ti at 2.74, 1 Ti at 2.75 Å", "place": "in the place of the atom that it pushed out", "adatom's_Hirshfeld_moment_muB_along_the_top_layer's": 0.09, "change_in_the_work_function_eV": -0.42, "atoms_around_the_adatom_A": "Ta 0.00 0.00 0.00; Ti 1.02 -0.59 2.14; Ti -1.59 0.92 -1.89; Ti 0.07 -1.84 -1.95; Ti 1.63 0.86 -1.95; Ti -1.25 -2.49 0.43; Ti 1.53 2.32 0.43; Ti -2.92 0.00 0.40; Ti -1.45 2.53 0.40; Ti 1.55 -2.52 0.26; Ti 2.96 -0.08 0.26; Ti -2.75 -1.69 -1.76; Ti 0.09 3.23 -1.76; Ti 3.04 -1.75 -1.88; Ti 0.07 -0.04 -4.18"}}, "in_the_other_searches": {"r²SCAN+rVV10": {"lowest site": {"place": "a bridge", "nearest_neighbours_A": "1 Ti at 2.50, 1 Ti at 2.51, 1 Ti at 2.92, 1 Ti at 3.00", "size_of_the_adatom's_moment_muB": 1.51}, "saddle of the easiest hop": {"place": "0.8 Å from the site atop an atom", "nearest_neighbours_A": "1 Ti at 2.36, 2 Ti at 2.78", "size_of_the_adatom's_moment_muB": 1.46}}, "RPBE": {"lowest site": {"place": "0.2 Å from a bridge", "nearest_neighbours_A": "2 Ti at 2.54, 1 Ti at 2.86", "size_of_the_adatom's_moment_muB": 1.26}, "saddle of the easiest hop": {"place": "0.8 Å from an hcp hollow (above an atom of the second layer)", "nearest_neighbours_A": "1 Ti at 2.42, 2 Ti at 2.77", "size_of_the_adatom's_moment_muB": 1.18}}}, "clean_surface": {"work_function_eV": {"PBEsol": 4.42, "r²SCAN+rVV10": 4.02, "RPBE": 3.94}, "top_layer's_d_band_centre_from_the_Fermi_level_eV": {"PBEsol": {"Ti": 1.02}}, "largest_Hirshfeld_moment_of_an_atom_muB": {"PBEsol": 0.86, "r²SCAN+rVV10": 1.74, "RPBE": 1.25}}, "free_atom": {"moment_muB": {"PBEsol": 3.0, "r²SCAN+rVV10": 3.0, "RPBE": 3.0}}, "run_times": ["r²SCAN+rVV10 relaxation of a bulk metal in the DFT code (2 atoms): 12 s on 8 vCPUs (AMD EPYC).", "r²SCAN+rVV10 relaxation of a clean slab (64 atoms): 1,852 s on 16 vCPUs (AMD EPYC).", "PBEsol relaxation of a bulk metal in the DFT code (2 atoms): 9 s on 8 vCPUs (AMD EPYC).", "PBEsol relaxation of a clean slab, 2 runs (64 atoms): 82 to 551 s each on 16 vCPUs (Intel Xeon).", "search for sites and paths on the learned potential PET-MAD-S v1.6.0 (65 atoms): 254 s on 8 vCPUs (Intel Xeon).", "PBEsol single points that steer the search in the DFT code, 7 runs (65 atoms): 25 to 64 s each on one H100.", "search for sites and paths on the learned potential PET-MAD-S v1.6.0, corrected to the DFT points so far, 11 runs (65 atoms): 110 to 997 s each on 8 vCPUs (AMD EPYC, Intel Xeon).", "PBEsol points that settle a minimum, and its search for lower states, in the DFT code, 2 runs (65 atoms): 54 to 71 s each on one H100.", "PBEsol points that settle a saddle, and its search for lower states, in the DFT code, 7 runs (65 atoms): 76 to 132 s each on one H100.", "PBEsol single point of a clean slab, with the search for lower states, in the DFT code (64 atoms): 774 s on 16 vCPUs (Intel Xeon).", "PBEsol states of a free atom in the DFT code (1 atoms): 16 s on 8 vCPUs (AMD EPYC).", "PBEsol single points for the adatom's vibrations in the DFT code, 2 runs (65 atoms): 32 to 39 s each on one H100.", "r²SCAN+rVV10 single point of a clean slab, with the search for lower states, in the DFT code (64 atoms): 624 s on 16 vCPUs (Intel Xeon 6975P-C).", "r²SCAN+rVV10 states of a free atom in the DFT code (1 atoms): 49 s on 8 vCPUs (AMD EPYC).", "r²SCAN+rVV10 points that settle a minimum, and its search for lower states, in the DFT code, 2 runs (65 atoms): 57 to 83 s each on one H100.", "r²SCAN+rVV10 points that settle a saddle, and its search for lower states, in the DFT code, 6 runs (65 atoms): 48 to 111 s each on one H100.", "r²SCAN+rVV10 single points that steer the search in the DFT code, 2 runs (65 atoms): 22 to 35 s each on one H100.", "RPBE relaxation of a bulk metal in the DFT code (2 atoms): 9 s on 8 vCPUs (AMD EPYC).", "RPBE relaxation of a clean slab, 2 runs (64 atoms): 195 to 760 s each on 16 vCPUs (Intel Xeon, Intel Xeon Platinum 8488C).", "RPBE single point of a clean slab, with the search for lower states, in the DFT code (64 atoms): 773 s on 16 vCPUs (AMD EPYC).", "RPBE states of a free atom in the DFT code (1 atoms): 17 s on 8 vCPUs (AMD EPYC).", "RPBE points that settle a minimum, and its search for lower states, in the DFT code, 3 runs (65 atoms): 64 to 116 s each on one H100.", "RPBE points that settle a saddle, and its search for lower states, in the DFT code, 5 runs (65 atoms): 61 to 112 s each on one H100.", "RPBE single points that steer the search in the DFT code, 2 runs (65 atoms): 17 to 24 s each on one H100."]}